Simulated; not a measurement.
{"property": "binding of a point defect to a dislocation", "host": "Si", "host_structure": "diamond-cubic", "dislocation": "30° Shockley partial", "burgers_vector": "1/6⟨112⟩, 2.22 Å long", "line": "⟨110⟩", "glide_plane": "{111}", "form": "glide set, with its core atoms paired along the line", "defect": "Mg in place of Si", "series": ["Substitutes for Si, and its vacancy, at the 30° Shockley partial in Si, by defect", "Mg in place of Si at the dislocations of Si, by dislocation", "Substitutional Mg at the 30° Shockley partial in diamond-cubic elements, by host"], "definition": "The defect's energy in the perfect crystal less that at its best place found at the core, each over the same cell without it, so that a positive value means attraction. The defect is defined by the atoms added and removed, and may take any shape. The main value has the Fermi level at the middle of each method's own gap, and on each side the charge that HSE06 makes stable there, among those found. The cores' own bands keep their filling.", "cell": "A periodic cell of 576 atoms, 15.4 Å long along the line, has two straight dislocations of opposite sign, joined by a ribbon of intrinsic stacking fault. Each lies 18 Å from the nearest other, and the cell was strained to cancel its mean stress, except along the line. One dislocation takes the defect.", "method": "Plane-wave PAW DFT in our DFT code, at 0 K, with no vibrations or spin–orbit coupling. Every run has a cutoff of 330 eV (the middle of its fade, and below the program's default for many elements) and Gaussian smearing of 0.01 eV. r²SCAN relaxed the structures, at its own lattice. The values in HSE06 and a dielectric-dependent r²SCAN hybrid (8.5% exact exchange, which is 1/ε∞ in r²SCAN) are single points on those. Each supercell's energy follows our DFT code's search for lower electronic states, magnetic ones included. The reference is a perfect supercell of 576 atoms with the same length along the line. Forces are under 0.02 eV/Å, at the k-point (¼, ¼, ¼). Charged cells have Kumagai and Oba's correction, with r²SCAN's static permittivity (a mean of 11.7), and the two cells are aligned by the potential at the atoms farthest from the cores. A charge counts only where our own test finds its carriers bound to the defect, and not spread through the cell or along a core. A carrier that only a hybrid's own relaxation would trap is missed.", "search": "At the core the learned potential PET-MAD made 79 relaxations, from unlike sites and from random leaps. At each charge of the main search another learned potential relaxed 59 starts. DFT relaxed 22 structures: the lowest of those and some sites picked for their strain or bonding, and at other charges its own lowest and some with a bond opened. The perfect crystal was searched likewise, with 7 in DFT.", "known_errors": "This kind of calculation missed its small check against measurements. In Si, r²SCAN binds neutral O 44% and neutral B 90% more strongly than measured, and neutral Au 53% more weakly, though measurements average over sites. A weaker check of sites, mostly against images of nitride alloys, passed with 9 of 10: in eight cases in GaN, AlN and diamond (four from one experiment) r²SCAN puts the solute on the observed side of the core, as its size alone would, and in GaN it picks the dislocation that gathers more Al, but not the one that gathers more Mg. Binding energies in other hosts, and the charge levels, are unchecked. In 15 repeats, a cell with 1.8 times the atoms changed r²SCAN's binding by 0.025 eV (3%) on average, and by up to 0.08 eV (20%) for a charged dopant in GaAs. In 5, a longer line changed it by 0.016 eV (1%) on average. In 29 random cases, two searches from different seeds, one twice as wide and neither with exchanges of atoms, gave main values within 0.05 eV in 25. For a vacancy and an interstitial in SiC they differed by 0.6 and 0.7 eV (19 and 66%). In 6 cases the energy at some charge differed by over 0.1 eV, so the other charges and the levels are less sure. On 67 bindings in 14 semiconductors, r²SCAN in VASP differed by 0.024 eV (2%) on average, and at most by 0.18 eV (43%), for Cu in InP. That leaves out five in which VASP ended in another spin state, and those in which it gave no value. In 58 tests of r²SCAN, PBEsol and RPBE on small cells, these settings gave forces within 0.5% of those at 600 eV with the default cores.", "charge": {"at_the_core": 0, "in_the_perfect_crystal": -1}, "binding_energy_eV": {"r²SCAN": 0.99, "HSE06": 1.02, "dielectric-dependent r²SCAN hybrid": 0.99}, "agreement": "All find attraction. They span 0.03 eV, or 3% of their mean size.", "by_charge": {"+2": {"r²SCAN at the core": "leaves holes in a band", "r²SCAN in the perfect crystal": "leaves holes in a band"}, "+1": {"r²SCAN at the core": "4 Si at 2.53–2.71 Å, 1.0 μB, but not stable while the clean core is neutral, so the core itself may hold these carriers", "r²SCAN in the perfect crystal": "4 Si at 2.59 Å, 3.0 μB"}, "0": {"r²SCAN at the core": "4 Si at 2.51–2.70 Å, 0.0 μB", "r²SCAN in the perfect crystal": "4 Si at 2.52–2.60 Å, 2.0 μB", "binding_eV": {"r²SCAN": 1.11, "HSE06": 1.15}}, "−1": {"r²SCAN at the core": "4 Si at 2.52–2.64 Å, 1.0 μB", "r²SCAN in the perfect crystal": "4 Si at 2.51–2.62 Å, 1.0 μB", "binding_eV": {"r²SCAN": 0.94, "HSE06": 0.96}}, "−2": {"r²SCAN at the core": "4 Si at 2.51–2.56 Å, 0.0 μB", "r²SCAN in the perfect crystal": "4 Si at 2.50–2.51 Å, 0.0 μB", "binding_eV": {"r²SCAN": 0.75, "HSE06": 0.77}}}, "charge_levels": {"about": "Transitions between the charges that count, in eV above the perfect crystal's valence edge, so with no shallow, hydrogen-like ones. HSE06 has only the charges that r²SCAN makes stable, or nearly so, in or near its gap, at the core or in the crystal. The core's are given only within the window in which the clean core stays neutral, as judged by the clean array's bands and by opening a bond to trap two carriers.", "r²SCAN": {"crystal's_gap": 0.77, "in_the_perfect_crystal": {"+1/0": 0.08, "0/−1": 0.28, "−1/−2": 0.6}, "window": [0.14, 0.73], "at_the_core": {"0/−1": 0.44}, "binding_eV_with_the_Fermi_level_at_the_window's_ends": [1.11, 0.81]}, "HSE06": {"crystal's_gap": 1.15, "in_the_perfect_crystal": {"+1/0": 0.24, "0/−1": 0.45, "−1/−2": 0.81}, "window": [0.16, 1.11], "at_the_core": {"0/−1": 0.64, "−1/−2": 0.99}, "binding_eV_with_the_Fermi_level_at_the_window's_ends": [1.08, 0.77]}}, "by_place": {"about": "r²SCAN's binding at each unlike place that it relaxed, with the charge 0 there and in the perfect crystal.", "columns": ["x from the core's middle (Å)", "y", "the clean site's volume (% over the crystal's)", "nearest atoms", "binding (eV)"], "rows": [[1.9, -0.2, 8.2, "4 Si at 2.51–2.70 Å, with 0 μB, for 2 in the crystal", 1.11], [-1.7, -0.2, 8.3, "4 Si at 2.52–2.70 Å, with 0 μB, for 2 in the crystal", 0.9], [-0.4, -3.2, 5.3, "4 Si at 2.55–2.69 Å, with 0 μB, for 2 in the crystal", 0.85], [0.0, 0.7, 1.1, "5 Si at 2.57–3.16 Å", 0.72], [0.2, 0.8, 1.9, "5 Si at 2.57–3.08 Å", 0.7], [-1.0, 3.8, -5.0, "4 Si at 2.52–2.60 Å, with 0 μB, for 2 in the crystal", 0.07], [-9.5, -8.8, 0.1, "4 Si at 2.52–2.61 Å", 0.07, "between the dislocations"]]}, "structures_in_r²SCAN": {"about": "Of the main states. Atoms are given in Å from the guest, with z along the line, and at the core y normal to {111}. The crystal's nearest neighbours are 2.36 Å apart. A Löwdin charge depends on its basis, and suits only a comparison of the two places.", "clean_core": {"period_ang": 7.7, "in_7.70_ang_of_line": {"rings_of_3_4_5_or_7_atoms": {"5": 3}, "atoms_without_their_four_usual_neighbours": {}}, "shortest_and_longest_bonds_ang": {"Si–Si": [2.31, 2.46]}, "least_and_greatest_bond_angle_deg": [90, 126]}, "at_the_core": {"ang_from_the_core's_middle": 1.9, "side": "level with its middle", "clean_site's_Voronoi_volume_percent_over_the_crystal's": 8.2, "clean_site's_neighbours": {"Si": 4}, "electron's_potential_energy_at_the_clean_site_over_the_far_atoms'_eV": -0.14, "nearest_atoms": "4 Si at 2.51–2.70 Å", "ang_off_its_site": 0.2, "host_atoms_that_moved_over_0.3_bonds": 0, "Lowdin_charge_e": 1.37, "moment_added_to_the_cell_muB": 0.0, "atoms": ["Mg 0.00 0.00 0.00", "Si -0.25 -2.46 -0.42", "Si 1.38 0.89 -1.90", "Si -1.84 1.11 1.49", "Si 1.25 1.01 2.17", "Si 0.94 -3.09 1.56", "Si -1.80 3.29 0.61", "Si 0.30 0.03 -3.81", "Si 3.38 0.05 1.86", "Si 1.46 3.23 -1.65", "Si -3.83 0.05 0.89", "Si 0.98 -3.17 -2.27", "Si 0.20 0.05 4.01", "Si 3.51 0.03 -1.97", "Si -2.48 -3.13 -0.69", "Si 0.40 4.05 0.33", "Si -0.13 -2.28 3.52"]}, "in_the_perfect_crystal": {"nearest_atoms": "4 Si at 2.51–2.62 Å", "ang_off_its_site": 0.02, "host_atoms_that_moved_over_0.3_bonds": 0, "Lowdin_charge_e": 1.37, "moment_added_to_the_cell_muB": 1.0, "guest's_Hirshfeld_moment_muB": 0.1, "charge_correction_eV": 0.06, "atoms": ["Mg 0.00 0.00 0.00", "Si 0.03 2.51 -0.04", "Si -2.35 -0.87 -0.05", "Si 1.23 -0.87 2.02", "Si 1.25 -0.88 -2.13", "Si 0.03 -0.02 3.84", "Si -3.35 -0.03 1.89", "Si -1.09 3.17 1.89", "Si -0.01 0.01 -3.88", "Si 3.38 0.00 -1.93", "Si -1.11 3.19 -1.94", "Si 1.12 -3.20 -1.93", "Si -3.38 -0.02 -1.94", "Si 2.24 3.20 -0.01", "Si -2.27 -3.18 -0.01", "Si 3.38 -0.02 1.96", "Si 1.15 -3.18 1.96"]}}, "run_times": ["r²SCAN relaxation of the host alone in the dipole's cell, with a search for lower electronic states, in our DFT code (576 atoms): 293 s on 32 vCPUs (AMD EPYC).", "a search of a defect's sites and shapes, with the learned potential PET-MAD, 2 runs (576 atoms): 282 to 411 s each on 16 vCPUs (AMD EPYC).", "r²SCAN relaxation of the defect in the dipole's cell, with a search for lower electronic states, in our DFT code, 20 runs (576 atoms): 364 to 7,520 s each on 32 vCPUs (AMD EPYC, Intel Xeon).", "relaxations with a learned potential, and not DFT, 10 runs (576 atoms): 3 to 13 s each on one shared H100.", "r²SCAN relaxation of the defect in the dipole's cell, with a search for lower electronic states, in our DFT code, 2 runs (576 atoms): 56 to 65 s each on one H100.", "HSE06 single point of the defect in the dipole's cell, with a search for lower electronic states, in our DFT code (576 atoms): 57 s on one H100.", "HSE06 single point of the host alone in the dipole's cell, with a search for lower electronic states, in our DFT code (576 atoms): 46 s on one H100.", "HSE06 single point of the defect in the dipole's cell, with a search for lower electronic states, in our DFT code, 3 runs (576 atoms): 2,281 to 4,994 s each on 60 vCPUs (Intel Xeon).", "r²SCAN relaxation of carriers that the clean core traps, in the dipole's cell, with a search for lower electronic states, in our DFT code, 2 runs (576 atoms): 335 to 360 s each on 32 vCPUs (AMD EPYC).", "dielectric-dependent r²SCAN hybrid single point of the defect in the dipole's cell, with a search for lower electronic states, in our DFT code (576 atoms): 78 s on one H100.", "dielectric-dependent r²SCAN hybrid single point of the host alone in the dipole's cell, with a search for lower electronic states, in our DFT code (576 atoms): 57 s on one H200.", "r²SCAN relaxation of the host alone in the perfect supercell, with a search for lower electronic states, in our DFT code (576 atoms): 321 s on 32 vCPUs (AMD EPYC).", "r²SCAN relaxation of the defect in the perfect supercell, with a search for lower electronic states, in our DFT code, 5 runs (576 atoms): 412 to 10,316 s each on 32 vCPUs (AMD EPYC, Intel Xeon).", "r²SCAN relaxation of the defect in the perfect supercell, with a search for lower electronic states, in our DFT code, 2 runs (576 atoms): 183 to 462 s each on one H100.", "HSE06 single point of the defect in the perfect supercell, with a search for lower electronic states, in our DFT code, 4 runs (576 atoms): 52 to 184 s each on one H100.", "HSE06 single point of the host alone in the perfect supercell, with a search for lower electronic states, in our DFT code (576 atoms): 47 s on one H100.", "dielectric-dependent r²SCAN hybrid single point of the defect in the perfect supercell, with a search for lower electronic states, in our DFT code (576 atoms): 73 s on one H100.", "dielectric-dependent r²SCAN hybrid single point of the host alone in the perfect supercell, with a search for lower electronic states, in our DFT code (576 atoms): 56 s on one H200."]}